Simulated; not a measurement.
{"formula": "SrCaVF6", "space_group": "P-31c", "property": "phonon spectrum", "method": {"name": "harmonic phonons by finite displacements in r²SCAN+U", "program": "The DFT code for the forces and phonopy 4.13 for the interpolation, with our own scripts for the force constants and sums", "known_error": "In our tests of r²SCAN on magnetic insulators, mostly with a U, the highest optical frequency at Γ, without any longitudinal shift, was typically 1% from the measured one and at worst 35% (17 crystals), and the entropy, which lacks the spins' part, up to 22% too low (4)."}, "notes": ["The force constants are from frozen waves at 4 distinct wavevectors, on a superlattice that is at least 11 Å across.", "The LO–TO splitting is from Born charges and ε∞ found by perturbation theory with PBEsol+U, on the crystal as relaxed in PBEsol+U, with a U of 2.4 eV on V, so the longitudinal modes and the highest frequency are less sure than the rest.", "The optical frequencies at Γ are without the shift of the longitudinal modes.", "The sums over the modes are given whether or not the crystal survives to each temperature, and leave out anharmonicity, thermal expansion and the spins' part.", "An instability between the calculated wavevectors could be missed, as could a weak one to a uniform strain.", "The Debye temperature is that of a Debye spectrum with the same mean frequency, and can lie far from the usual one, which rests on the sound waves.", "The dispersion's lines are in the reciprocal axes of the conventional cell, and run from Γ up to the wave that doubles the primitive cell. A point with * is interpolated, which is least sure for the lowest branches, and can make a real mode imaginary. At ζ = 0 the longitudinal modes have their shift for that direction.", "The remaining notes are on the crystal's structure and ground state.", "In our tests on five chlorides and bromides, the gap in r²SCAN with a U was up to 1.5 eV too narrow. We have tested no fluoride, whose gap may be several eV too narrow.", "r²SCAN+U can choose the wrong magnetic order, or give one to a crystal that really has none."], "caution": "The crystal's structure or ground state is in some doubt; see the notes after the results.", "structure": {"cell": {"a": 5.668, "c": 10.229}, "sites": [["Sr", "2b", 0, 0, 0], ["Ca", "2c", "1/3", "2/3", 0.25], ["V", "2d", "2/3", "1/3", 0.25], ["F", "12i", 0.0212, 0.3603, 0.6385]], "relaxed_in": "r²SCAN+U (U = 1 eV on V)", "starting_structure": "a calculated one from the Alexandria database"}, "values": {"has_imaginary_modes": false, "highest_frequency_cm-1": 492, "optical_frequencies_at_gamma_cm-1": [66, 93, 93, 94, 94, 94, 124, 124, 124, 130, 130, 151, 152, 152, 152, 177, 177, 186, 190, 190, 208, 215, 223, 246, 246, 246, 246, 292, 292, 293, 293, 318, 324, 333, 333, 334, 334, 350, 356, 356, 359, 362, 362, 390, 394, 394, 398, 398, 430, 435, 485], "highest_longitudinal_frequency_at_gamma_cm-1": 492, "frequencies_at_zone_boundary_cm-1": {"M": [20, 56, 64, 69, 82, 89, 90, 94, 103, 108, 113, 124, 125, 135, 142, 143, 154, 157, 159, 183, 188, 189, 195, 202, 204, 215, 239, 243, 248, 256, 291, 293, 294, 295, 317, 318, 338, 338, 343, 349, 355, 364, 365, 372, 376, 379, 397, 399, 404, 415, 421, 430, 443, 473], "A": [52, 52, 52, 52, 64, 64, 116, 116, 116, 116, 123, 123, 143, 143, 143, 143, 147, 147, 183, 183, 183, 183, 192, 192, 228, 228, 247, 247, 247, 247, 293, 293, 293, 293, 325, 325, 333, 333, 333, 333, 355, 355, 359, 359, 359, 359, 396, 396, 396, 396, 432, 432, 488, 488], "L": [60, 60, 64, 64, 76, 76, 92, 92, 104, 104, 120, 120, 128, 128, 145, 145, 154, 154, 164, 164, 188, 188, 199, 199, 226, 226, 234, 234, 252, 252, 291, 291, 295, 295, 317, 317, 340, 340, 343, 343, 359, 359, 365, 365, 386, 386, 392, 392, 405, 405, 436, 436, 453, 453]}, "dispersion_cm-1": {"(ζ, 0, 0)": {"ζ = 0": [0, 0, 0, 66, 93, 93, 94, 95, 95, 124, 124, 126, 130, 130, 151, 152, 152, 173, 177, 177, 186, 190, 190, 208, 215, 223, 246, 246, 246, 249, 292, 293, 293, 294, 318, 324, 333, 333, 334, 336, 350, 356, 359, 362, 362, 382, 390, 394, 398, 398, 430, 435, 485, 492], "ζ = 1/4*": [37, 48, 59, 77, 81, 83, 86, 92, 97, 111, 119, 124, 133, 134, 141, 144, 153, 159, 169, 178, 184, 196, 199, 206, 213, 229, 232, 239, 246, 253, 292, 293, 293, 296, 317, 318, 336, 337, 340, 340, 358, 360, 364, 365, 368, 379, 389, 401, 401, 405, 432, 435, 456, 485], "ζ = 1/2": [20, 56, 64, 69, 82, 89, 90, 94, 103, 108, 113, 124, 125, 135, 142, 143, 154, 157, 159, 183, 188, 189, 195, 202, 204, 215, 239, 243, 248, 256, 291, 293, 294, 295, 317, 318, 338, 338, 343, 349, 355, 364, 365, 372, 376, 379, 397, 399, 404, 415, 421, 430, 443, 473]}, "(ζ, ζ, 0)": {"ζ = 0": [0, 0, 0, 66, 93, 93, 94, 95, 95, 124, 124, 126, 130, 130, 151, 152, 152, 173, 177, 177, 186, 190, 190, 208, 215, 223, 246, 246, 246, 249, 292, 293, 293, 294, 318, 324, 333, 333, 334, 336, 350, 356, 359, 362, 362, 382, 390, 394, 398, 398, 430, 435, 485, 492], "ζ = 1/3*": [65, 65, 72, 72, 82, 82, 86, 88, 88, 89, 105, 113, 120, 134, 149, 149, 163, 163, 171, 171, 195, 195, 196, 198, 207, 207, 237, 237, 245, 260, 287, 287, 295, 295, 319, 319, 346, 346, 347, 349, 352, 363, 363, 369, 369, 385, 392, 392, 414, 414, 422, 440, 440, 464], "ζ = 1/2": [20, 56, 64, 69, 82, 89, 90, 94, 103, 108, 113, 124, 125, 135, 142, 143, 154, 157, 159, 183, 188, 189, 195, 202, 204, 215, 239, 243, 248, 256, 291, 293, 294, 295, 317, 318, 338, 338, 343, 349, 355, 364, 365, 372, 376, 379, 397, 399, 404, 415, 421, 430, 443, 473]}, "(0, 0, ζ)": {"ζ = 0": [0, 0, 0, 93, 93, 94, 95, 95, 106, 124, 124, 124, 130, 130, 151, 152, 152, 152, 177, 177, 186, 190, 190, 208, 215, 230, 246, 246, 246, 246, 292, 292, 293, 293, 324, 326, 333, 333, 334, 334, 350, 356, 356, 359, 362, 362, 394, 394, 398, 398, 430, 435, 485, 488], "ζ = 1/4*": [27, 27, 34, 75, 75, 85, 106, 106, 112, 125, 125, 125, 131, 131, 150, 150, 151, 151, 178, 178, 185, 188, 188, 202, 221, 231, 246, 246, 247, 247, 292, 292, 293, 293, 325, 326, 333, 333, 334, 334, 352, 357, 357, 357, 361, 361, 394, 394, 398, 398, 431, 434, 486, 488], "ζ = 1/2": [52, 52, 52, 52, 64, 64, 116, 116, 116, 116, 123, 123, 143, 143, 143, 143, 147, 147, 183, 183, 183, 183, 192, 192, 228, 228, 247, 247, 247, 247, 293, 293, 293, 293, 325, 325, 333, 333, 333, 333, 355, 355, 359, 359, 359, 359, 396, 396, 396, 396, 432, 432, 488, 488]}}, "density_of_states": {"bin_width_cm-1": 25, "percent_of_modes": [0, 2, 5, 8, 7, 6, 6, 7, 5, 5, 3, 7, 4, 7, 9, 5, 4, 5, 2, 1]}, "mean_frequency_cm-1": 244, "mean_frequency_by_element_cm-1": {"Sr": 137, "Ca": 239, "V": 260, "F": 260}, "debye_temperature_of_the_mean_frequency_K": 468, "widest_gap_cm-1": 26, "branch_groups": [{"branches": 30, "range_cm-1": [0, 261], "kinetic_energy_percent": {"F": 58, "Sr": 19, "Ca": 12, "V": 11}}, {"branches": 4, "range_cm-1": [287, 297], "kinetic_energy_percent": {"F": 96}}, {"branches": 2, "range_cm-1": [317, 326], "kinetic_energy_percent": {"F": 74, "Ca": 24}}, {"branches": 18, "range_cm-1": [333, 492], "kinetic_energy_percent": {"F": 75, "V": 14, "Ca": 11}}], "zero_point_energy_meV_per_atom": 45.4, "vibrational_free_energy_meV_per_atom": {"50 K": 45, "100 K": 42, "200 K": 29, "298 K": 5, "600 K": -106, "1000 K": -311}, "vibrational_entropy_J_per_K_mol_atoms": {"50 K": 2.5, "100 K": 7.9, "200 K": 18.5, "298 K": 26.6, "600 K": 42.8, "1000 K": 55.3}, "isochoric_heat_capacity_J_per_K_mol_atoms": {"50 K": 4.8, "100 K": 11.3, "200 K": 18.9, "298 K": 21.8, "600 K": 24.1, "1000 K": 24.6}, "isochoric_specific_heat_at_298_K_J_per_g_K": 0.671, "mean_on_site_force_constant_N_per_m": {"Sr": 124, "Ca": 169, "V": 258, "F": 91}, "rms_displacement_along_one_axis_at_298_K_Å": {"Sr": 0.102, "Ca": 0.11, "V": 0.097, "F": 0.136}, "rms_displacement_along_one_axis_at_0_K_Å": {"Sr": 0.043, "Ca": 0.051, "V": 0.045, "F": 0.069}, "rms_displacement_by_axis_at_298_K_Å": {"Sr": {"c": 0.091, "perpendicular to c": 0.107}, "Ca": {"c": 0.134, "perpendicular to c": 0.096}, "V": {"c": 0.111, "perpendicular to c": 0.088}, "F": {"c": 0.147, "perpendicular to c": 0.13}}}, "ground_state": {"method": "r²SCAN+U", "program": "dft", "energy_above_hull_meV_per_atom": 74, "magnetic_order": "ferromagnetic", "kind_of_order_is_decided_in_this_method": false}, "notes_on_the_results": {"notes": ["The zone's boundary is listed only where a wave doubles the cell. The softest mode there has 48% of its kinetic energy on Sr, 26% on F and 22% on Ca.", "The forces are those of its calculated ferromagnetic order at 0 K.", "The remaining notes are on the crystal's structure and ground state.", "The magnetic order is undecided, since the lowest states are too close to rank with confidence.", "The gap depends on the order: in r²SCAN+U and on the same k-points, another state, with opposed spins and no net moment, has a gap that is 0.11 eV wider."]}, "run_times": {"this_property": ["r²SCAN+U single point (18 atoms, 96 k-points, spin-polarised): 36 s on 4 vCPUs (AMD EPYC).", "r²SCAN+U single point, 47 runs (spin-polarised): from 20 s (18 atoms, 96 k-points) to 72 s (36 atoms, 48 k-points) on 16 vCPUs (AMD EPYC), summing to 38 min.", "PBEsol+U single point, 2 runs (18 atoms, spin-polarised): 12 s (48 k-points) and 27 s (196 k-points) on 4 vCPUs (AMD EPYC).", "PBEsol+U relaxation (18 atoms, 48 k-points, spin-polarised, 5 steps): 13 s on 16 vCPUs (AMD EPYC).", "PBEsol+U single point with band energies, 2 runs (18 atoms, 196 k-points, spin-polarised): 15 s (bands at 9 k-points) and 16 s (bands at 37 k-points) on 16 vCPUs (AMD EPYC).", "PBEsol+U DFPT permittivity and Born charges with their ground state (18 atoms, 75 k-points, further k-points of its own for the field's response, spin-polarised): 27 s on 16 vCPUs (AMD EPYC).", "phonopy, phonon spectrum and thermal properties from given force constants (18 atoms): 4 s on 4 vCPUs (AMD EPYC).", "phonopy, phonon density of states from given force constants (18 atoms): 2 s on 4 vCPUs (AMD EPYC).", "phonopy, phonon dispersion from given force constants (18 atoms): 2 s on 4 vCPUs (AMD EPYC).", "Together these used 11 vCPU-hours."]}}